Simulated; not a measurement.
{"formula": "SrMgSbF", "space_group": "P4/nmm", "property": "electric field gradients and quadrupole couplings", "method": {"name": "r²SCAN", "program": "dft", "known_error": "In our tests on 74 crystals, 83 quadrupole couplings of various elements lay typically 10% from the measured ones, and within 25% four times in five, though small ones can be far off."}, "notes": ["The gradients are for atoms at rest. Vzz is the tensor's principal value of largest size. A coupling is the size of eQVzz/h, for the isotope's tabulated quadrupole moment Q (Stone, IAEA, INDC(NDS)-0833, 2021).", "Spin–orbit coupling is left out, which can move the gradients at and beside Sb. In our tests it moved some heavy elements' by next to nothing, and Bi's in Bi₂Se₃ by over half.", "The remaining notes are on the crystal's structure and ground state.", "The gap in r²SCAN is typically 20 to 30% too narrow, by our tests.", "With spin–orbit coupling a gap in r²SCAN is usually too narrow, so it needn't be nearer the real one than the gap without."], "structure": {"origin_choice": 2, "cell": {"a": 4.467, "c": 9.442}, "sites": [["Sr", "2c", 0.25, 0.25, 0.3725], ["Mg", "2a", 0.75, 0.25, 0], ["Sb", "2c", 0.25, 0.25, 0.8121], ["F", "2b", 0.75, 0.25, 0.5]], "relaxed_in": "r²SCAN", "starting_structure": "a calculated one from the Alexandria database"}, "values": {"sites": {"Sr": {"Vzz_1e21_V_per_m2": 4.41, "asymmetry": 0.0, "isotope": "87Sr", "quadrupole_coupling_size_MHz": 32.5, "highest_NQR_line_MHz": 5.42}, "Mg": {"Vzz_1e21_V_per_m2": -0.006, "asymmetry": 0.0, "isotope": "25Mg", "quadrupole_coupling_size_MHz": 0.03, "highest_NQR_line_MHz": 0.009}, "Sb": {"Vzz_1e21_V_per_m2": 1.81, "asymmetry": 0.0, "Vzz_axis": "along c", "isotope": "121Sb", "quadrupole_coupling_size_MHz": 23.8, "highest_NQR_line_MHz": 7.13}, "F": {"Vzz_1e21_V_per_m2": -1.44, "asymmetry": 0.0}}}, "ground_state": {"method": "r²SCAN", "program": "dft", "energy_above_hull_meV_per_atom": 24, "magnetic_order": "none"}, "notes_on_the_results": {"notes": ["By Löwdin's projections, Sb's p orbital along the axis of Vzz holds 1.54 electrons, and the two across it 1.54 each on average. These counts move charge from anions to cations, so they compare only between sites with like neighbours, and to about 0.03 electron. In our tests an imbalance of under 0.2 electron followed the gradient poorly."]}, "run_times": {"this_property": ["r²SCAN single point with electric field gradients (8 atoms, 196 k-points): 4 s on 4 vCPUs (AMD EPYC).", "r²SCAN single point (8 atoms, 196 k-points): 5 s on 4 vCPUs (AMD EPYC).", "Together these used 36 vCPU-seconds."]}}